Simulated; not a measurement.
{"formula": "Tb2ZnMnO6", "space_group": "P2_1/c", "property": "electric field gradients and quadrupole couplings", "method": {"name": "r²SCAN+U (U = 1.7 eV on Mn)", "program": "our DFT code", "known_error": "In our tests on 74 crystals, none a known magnet or with a U, 83 quadrupole couplings lay typically 10% from the measured ones, but small ones can be far off, and in four salts with nearly degenerate d orbitals Fe's Mössbauer splittings were mostly 1.6 to 3 times too large."}, "notes": ["The gradients are for atoms at rest. Vzz is the tensor's principal value of largest size. A coupling is the size of eQVzz/h, for the isotope's tabulated quadrupole moment Q (Stone, IAEA, INDC(NDS)-0833, 2021). A site's number counts its element's sites in the structure's order.", "The gradients are those of the magnetic state, whose order, uneven filling of the orbitals or slight distortion can give a site a gradient or an asymmetry that the structure's symmetry forbids. Where it makes a site's atoms differ, the largest is given. An NQR line leaves out the hyperfine field of that order, which would split it.", "Any hyperfine field from the 4f moments of Tb is left out.", "The remaining notes are on the crystal's structure and ground state.", "Tb is calculated as trivalent, with its 4f electrons held in the core, so their moment and levels are left out. Its PAW file is pslibrary's, regenerated with an added f projector that was set by agreement with VASP.", "Tb's filled 4f level can really lie above the anions' bands, and narrow the gap greatly.", "In our tests on oxides, the gap in r²SCAN with a U missed measured ones by 0.5 eV on average, and was about as often too wide as too narrow.", "r²SCAN+U can choose the wrong magnetic order, or give one to a crystal that really has none."], "caution": "Some of these results are doubtful; see the notes after them.", "values": {"sites": {"Tb": {"Vzz_1e21_V_per_m2": null}, "Zn": {"Vzz_1e21_V_per_m2": -1.7, "asymmetry": 0.8, "isotope": "67Zn", "quadrupole_coupling_size_MHz": 5.02, "highest_NQR_line_MHz": 1.37}, "Mn": {"Vzz_1e21_V_per_m2": 1.35, "asymmetry": 0.25, "Vzz_axis": "towards a neighbouring O", "isotope": "55Mn", "quadrupole_coupling_size_MHz": 10.8, "highest_NQR_line_MHz": 3.19}, "O1": {"Vzz_1e21_V_per_m2": 6.86, "asymmetry": 0.27, "isotope": "17O", "quadrupole_coupling_size_MHz": 4.25, "highest_NQR_line_MHz": 1.26}, "O2": {"Vzz_1e21_V_per_m2": 7.4, "asymmetry": 0.29, "isotope": "17O", "quadrupole_coupling_size_MHz": 4.58, "highest_NQR_line_MHz": 1.35}, "O3": {"Vzz_1e21_V_per_m2": 7.11, "asymmetry": 0.21, "isotope": "17O", "quadrupole_coupling_size_MHz": 4.4, "highest_NQR_line_MHz": 1.31}}}, "structure": {"cell": {"a": 5.258, "b": 5.585, "c": 9.16, "beta": 124.73}, "sites": [["Tb", "4e", 0.2302, 0.0704, 0.7489], ["Zn", "2a", 0, 0, 0], ["Mn", "2d", 0.5, 0, 0.5], ["O", "4e", 0.1544, 0.1851, 0.449], ["O", "4e", 0.2627, 0.7104, 0.4434], ["O", "4e", 0.3651, 0.0349, 0.2598]], "relaxed_in": "r²SCAN+U (U = 1.7 eV on Mn)", "starting_structure": "a calculated one from the Open Quantum Materials Database"}, "ground_state": {"method": "r²SCAN+U", "program": "our DFT code", "energy_above_hull_meV_per_atom": 0, "magnetic_order_without_4f_moments": "ferromagnetic"}, "notes_on_the_results": {"notes": ["In 10²¹ V/m², Vzz comes out as −14.5 (asymmetry 0.28) at Tb. That isn't given as a value, since the 4f electrons are frozen as a round shell, which leaves out their own gradient.", "By Löwdin's projections, Mn's d orbitals hold 4.99 electrons, and dxy + dx²−y² − (dxz + dyz)/2 − dz² is +0.01, with z along the axis of Vzz. These counts move charge from anions to cations, so they compare only between sites with like neighbours, and to about 0.03 electron. A positive imbalance makes Vzz more positive, but uneven p orbitals, which aren't counted, often outweigh it.", "Where the asymmetry is near 1, Vzz's sign and axis say little."]}, "run_times": {"this_property": ["Our DFT code, r²SCAN+U single point with electric field gradients (20 atoms, 192 k-points, spin-polarised): 17 s on 16 vCPUs (AMD EPYC).", "Our DFT code, r²SCAN+U single point (20 atoms, 192 k-points, spin-polarised): 23 s on 16 vCPUs (AMD EPYC).", "Together these used 11 vCPU-minutes."]}}